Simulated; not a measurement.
{"formula": "Rb2SnO2S", "space_group": "Cmcm", "property": "electric field gradients and quadrupole couplings", "method": {"name": "r²SCAN", "program": "dft", "known_error": "In our tests on 74 crystals, 83 quadrupole couplings of various elements lay typically 10% from the measured ones, and within 25% four times in five, though small ones can be far off."}, "notes": ["The gradients are for atoms at rest. Vzz is the tensor's principal value of largest size. A coupling is the size of eQVzz/h, for the isotope's tabulated quadrupole moment Q (Stone, IAEA, INDC(NDS)-0833, 2021).", "Spin–orbit coupling is left out, which can move the gradients at and beside Sn. In our tests it moved some heavy elements' by next to nothing, and Bi's in Bi₂Se₃ by over half.", "The remaining notes are on the crystal's structure and ground state.", "The gap in r²SCAN is typically 20 to 30% too narrow, by our tests."], "caution": "Some of these results are doubtful; see the notes after them.", "values": {"sites": {"Rb": {"Vzz_1e21_V_per_m2": -2.35, "asymmetry": 0.88, "Vzz_axis": "at 40° to its shortest bond (to O)", "isotope": "87Rb", "quadrupole_coupling_size_MHz": 7.58, "highest_NQR_line_MHz": 4.26}, "Sn": {"Vzz_1e21_V_per_m2": -4.36, "asymmetry": 0.09}, "O": {"Vzz_1e21_V_per_m2": 5.9, "asymmetry": 0.95, "isotope": "17O", "quadrupole_coupling_size_MHz": 3.65, "highest_NQR_line_MHz": 0.975}, "S": {"Vzz_1e21_V_per_m2": 11.9, "asymmetry": 0.16, "isotope": "33S", "quadrupole_coupling_size_MHz": 20.0, "highest_NQR_line_MHz": 10.0}}}, "structure": {"cell": {"a": 10.778, "b": 8.591, "c": 5.841}, "sites": [["Rb", "8g", 0.1762, 0.1664, 0.25], ["Sn", "4c", 0, 0.5665, 0.25], ["O", "8e", 0.3756, 0, 0], ["S", "4c", 0, 0.8427, 0.25]], "relaxed_in": "r²SCAN", "starting_structure": "a calculated one, made by putting other elements into a structure from the Materials Project or the Crystallography Open Database and relaxing it with the learned potential PET-OMat"}, "ground_state": {"method": "r²SCAN", "program": "dft", "energy_above_hull_meV_per_atom": 0, "magnetic_order": "none"}, "notes_on_the_results": {"notes": ["Where the asymmetry is near 1, Vzz's sign and axis say little."]}, "run_times": {"this_property": ["r²SCAN single point with electric field gradients (12 atoms, 160 k-points): 25 s on 4 vCPUs (Intel Xeon)."]}}